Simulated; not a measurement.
{"formula": "C15H15NO3", "space_group": "P2_1", "property": "effective masses", "method": {"name": "r²SCAN+rVV10 without spin–orbit coupling or phonons, as the bare bands' conductivity masses, averaged over each edge's carriers at 300 K", "program": "The DFT code and BoltzTraP2 26.3.1"}, "notes": ["A carrier's mass is the harmonic mean over directions.", "The distance to the next band is the least at one k-point, among the states within 0.1 eV of the edge.", "A density-of-states mass gives the effective density of states at 300 K, and can lie under the conductivity mass where a band isn't parabolic.", "Values are capped at 50 mₑ. A heavier mass is only rough, and the interpolation's noise can make it far too light.", "Coordinates of k are in the reciprocal axes of the conventional cell.", "The remaining notes are on the crystal's structure and ground state.", "In a crystal of molecules, the gap in r²SCAN+rVV10 was typically 35 to 45% narrower than by G₀W₀ in our tests."], "caution": "Some of these results are doubtful; see the notes after them.", "structure": {"cell": {"a": 8.108, "b": 5.946, "c": 12.734, "beta": 98.41}, "sites": [["C", "2a", 0.042, 0, 0.2039], ["C", "2a", 0.0294, 0.6996, 0.838], ["C", "2a", 0.0732, 0.3702, 0.1327], ["C", "2a", 0.1147, 0.0149, 0.6028], ["C", "2a", 0.1584, 0.0482, 0.4922], ["C", "2a", 0.2139, 0.9691, 0.216], ["C", "2a", 0.2162, 0.7254, 0.8509], ["C", "2a", 0.2446, 0.3394, 0.1444], ["C", "2a", 0.2466, 0.874, 0.6648], ["C", "2a", 0.2906, 0.6606, 0.609], ["C", "2a", 0.3151, 0.1384, 0.1855], ["C", "2a", 0.2961, 0.8307, 0.9568], ["C", "2a", 0.3377, 0.0771, 0.8257], ["C", "2a", 0.3474, 0.0123, 0.5032], ["C", "2a", 0.3915, 0.8663, 0.601], ["H", "2a", 0.019, 0.5275, 0.1007], ["H", "2a", 0.0368, 0.3676, 0.7723], ["H", "2a", 0.0904, 0.9228, 0.4395], ["H", "2a", 0.1186, 0.2133, 0.4611], ["H", "2a", 0.2046, 0.6066, 0.5403], ["H", "2a", 0.21, 0.8431, 0.0146], ["H", "2a", 0.2681, 0.8119, 0.2476], ["H", "2a", 0.2715, 0.5611, 0.8399], ["H", "2a", 0.3237, 0.4719, 0.1209], ["H", "2a", 0.3428, 0.5276, 0.6619], ["H", "2a", 0.3857, 0.9378, 0.4322], ["H", "2a", 0.4091, 0.7424, 0.9912], ["H", "2a", 0.4114, 0.1733, 0.517], ["H", "2a", 0.4482, 0.1105, 0.192], ["H", "2a", 0.4836, 0.3718, 0.3551], ["O", "2a", -0.0043, 0.0949, 0.6375], ["O", "2a", 0.3436, 0.0574, 0.9318], ["O", "2a", 0.386, 0.244, 0.7841], ["N", "2a", 0.2732, 0.887, 0.7768]], "relaxed_in": "r²SCAN+rVV10", "starting_structure": "a measured one from the Crystallography Open Database"}, "values": {"electron_mass_mₑ": 15, "electron_masses_by_direction_mₑ": {"along b": 7.2, "along a": 16, "normal to the ab plane": "over 50"}, "electron_density_of_states_mass_mₑ": 14, "effective_density_of_conduction_states_at_300_K_per_cm3": 1.3e+21, "conduction_bottom_at": "near k = (0, 0.31, 0.46)", "distance_to_the_next_conduction_band_eV": 0.0, "hole_mass_mₑ": 17, "hole_masses_by_direction_mₑ": {"along b": 8.2, "at 2° from the normal to the bc plane": 26, "at 2° from c": "over 50"}, "hole_density_of_states_mass_mₑ": 11, "effective_density_of_valence_states_at_300_K_per_cm3": 9.8e+20, "valence_top_at": "zone-boundary point k = (0.5, 0, 0)", "distance_to_the_next_valence_band_eV": 0.0}, "ground_state": {"method": "r²SCAN+rVV10", "program": "dft", "energy_above_hull_meV_per_atom": 204, "magnetic_order": "none"}, "notes_on_the_results": {"notes": ["Electrons, whose edge lies at a point near k = (0, 0.31, 0.46): 7.23 mₑ along b, 15.5 along a and 1100 normal to the ab plane, with a harmonic mean of 14.7. Their density-of-states mass, with all bands and valleys, is 13.7 mₑ. At the edge's own wavevector, the next band lies 0.12 eV higher. Among the states within 0.1 eV of the edge, that vertical distance falls to zero.", "Holes, whose edge lies at the zone-boundary point k = (0.5, 0, 0): 8.23 mₑ along b, 26.5 at 2° from the normal to the bc plane and 71 at 2° from c, with a harmonic mean of 17.3. Their density-of-states mass, with all bands and valleys, is 11.5 mₑ. At the edge's own wavevector, the next band lies 0.11 eV lower. Among the states within 0.1 eV of the edge, that vertical distance falls to zero.", "HSE06 puts the valence top at Γ, so the holes' masses may differ from these.", "A check of the slopes at some points suggests that the interpolation makes the electrons about 8% too light.", "The remaining notes are on the crystal's structure and ground state.", "Its volume ends 5% smaller than in the measured structure from which it began. The calculation leaves out thermal and zero-point expansion."], "on_the_method": {"known_error": "We have no test on crystals of molecules or on bands as narrow as its electrons' and holes', whose masses depend strongly on the functional, and whose real carriers often hop as small polarons."}}, "run_times": {"this_property": ["r²SCAN+rVV10 single point with band energies, 6 runs (68 atoms, 18 k-points): from 14 s (bands at 2 k-points) to 3.3 min (bands at 320 k-points) on 16 vCPUs, summing to 10 min.", "BoltzTraP2, band interpolation and Boltzmann transport (68 atoms, 6 bands, 367 irreducible k-points): 3 s on 4 vCPUs (AMD EPYC).", "Together these used 2.7 vCPU-hours."]}}